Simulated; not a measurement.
{"formula": "MnNiRh2", "space_group": "P4/mmm", "property": "plasma frequency and Fermi velocity", "method": {"name": "r²SCAN", "program": "The DFT code and BoltzTraP2 26.3.1", "known_error": "In our tests on 28 metals, its plasma frequencies missed the measured ones by 13% in the median and were mostly too high, most of all in the magnets Fe and FeSn, at 1.7 and 2.6 times the measured."}, "notes": ["BoltzTraP2 interpolated the bands from 5985 irreducible k-points. The sums over the Fermi surface are at 300 K, without spin–orbit coupling, averaged over magnetic domains. The plasma frequency is Drude's, unscreened. All electrons are taken to have one mean free path λ, which isn't calculated. Correlations that make electrons heavier are left out.", "These are the figures of the magnetic order that is given, and can change much with that order.", "The remaining notes are on the crystal's structure and ground state.", "r²SCAN can give a metal moments that are too large, or that the real one lacks, and can choose the wrong order."], "caution": "The crystal's structure or ground state is in some doubt; see the notes after the results.", "values": {"plasma_frequency_eV": 4.6, "rms_fermi_velocity_1e5_m_per_s": 3.42, "resistivity_times_mean_free_path_1e-16_ohm_m2": 8.8, "lowest_plasma_frequency_eV": 4.57, "highest_plasma_frequency_eV": 4.61, "resistivity_times_mean_free_path_along_best_axis_1e-16_ohm_m2": 8.61, "resistivity_times_mean_free_path_along_worst_axis_1e-16_ohm_m2": 9.21}, "structure": {"cell": {"a": 3.807, "c": 3.559}, "sites": [["Mn", "1a", 0, 0, 0], ["Ni", "1c", 0.5, 0.5, 0], ["Rh", "2e", 0, 0.5, 0.5]], "relaxed_in": "r²SCAN", "starting_structure": "a calculated one from the Alexandria database"}, "ground_state": {"method": "r²SCAN", "program": "dft", "energy_above_hull_meV_per_atom": 41, "magnetic_order": "antiferromagnetic"}, "notes_on_the_results": {"notes": ["The plasma frequency is 4.61 eV in the ab plane and 4.57 along c, with a root mean square of 4.60. On their own k-mesh, these sums have 0.89 states per eV and atom at the Fermi level.", "The resistivity times λ is 8.61 × 10⁻¹⁶ Ω m² in the ab plane and 9.21 along c, with a harmonic mean of 8.80.", "The remaining notes are on the crystal's structure and ground state.", "In its magnetic order, a distortion strains the crystal by up to 0.3%, which is averaged out in the structure that is given."]}, "run_times": {"this_property": ["r²SCAN single point with band energies, 24 runs (8 atoms, 880 k-points, spin-polarised): from 16 s (bands at 132 k-points) to 43 s (bands at 545 k-points) on 16 vCPUs, summing to 11 min.", "BoltzTraP2, band interpolation and Boltzmann transport, 4 runs (8 atoms): from 6 s (22 bands, 132 irreducible k-points) to 43 s (22 bands, 2,210 irreducible k-points) on 4 vCPUs (AMD EPYC), summing to 70 s.", "BoltzTraP2, band interpolation and Boltzmann transport (8 atoms, 20 bands, 5,985 irreducible k-points): 2.7 min on 32 vCPUs (AMD EPYC).", "Together these used 4.3 vCPU-hours."]}}